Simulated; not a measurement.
{"formula": "Ra2NiN2", "space_group": "I4/mmm", "property": "effective masses", "method": {"name": "r²SCAN without spin–orbit coupling or phonons, as the bare bands' conductivity masses, averaged over each edge's carriers at 300 K", "program": "The DFT code and BoltzTraP2 26.3.1"}, "notes": ["A carrier's mass is the harmonic mean over directions.", "The distance to the next band is the least at one k-point, among the states within 0.1 eV of the edge.", "The masses are averaged over magnetic domains.", "The moments are held in their order, which a real crystal may have lost at 300 K. Another order, even of nearly the same energy, can halve or double a heavy mass.", "The remaining notes are on the crystal's structure and ground state.", "Nearly all the compounds of Ra from which the hull is built are copies of like elements' compounds, so a missing competing phase is likelier than usual.", "r²SCAN can choose the wrong magnetic order, or give one to a crystal that really has none."], "caution": "Some of these results are doubtful; see the notes after them.", "structure": {"cell": {"a": 4.208, "c": 13.129}, "sites": [["Ra", "4e", 0, 0, 0.3544], ["Ni", "2a", 0, 0, 0], ["N", "4e", 0, 0, 0.1325]], "relaxed_in": "r²SCAN", "starting_structure": "a calculated one, made by putting other elements into a structure from the Materials Project or the Crystallography Open Database, with its cell estimated from like compounds, by learned potentials and a fit to DFT's volumes"}, "values": {"electron_mass_mₑ": 0.56, "electron_masses_by_direction_mₑ": {"in the ab plane": 0.51, "along c": 0.69}, "electron_density_of_states_mass_mₑ": 1.0, "effective_density_of_conduction_states_at_300_K_per_cm3": 2.6e+19, "distance_to_the_next_conduction_band_of_its_spin_eV": 0.26, "hole_mass_mₑ": 11, "hole_masses_by_direction_mₑ": {"in the ab plane": 8.3, "along c": 46}, "hole_density_of_states_mass_mₑ": 14, "effective_density_of_valence_states_at_300_K_per_cm3": 1.3e+21, "distance_to_the_next_valence_band_of_its_spin_eV": 0.02}, "ground_state": {"method": "r²SCAN", "program": "dft", "energy_above_hull_meV_per_atom": 0, "magnetic_order": "antiferromagnetic", "kind_of_order_is_decided_in_this_method": false}, "notes_on_the_results": {"notes": ["The gap of these bands, 1.10 eV, is well under HSE06's, 1.90, but HSE06 can overstate the gaps of such compounds, so either may be the nearer.", "The magnetic cell is twice as large as the crystal's primitive cell. That folds the bands, so the next band can be the same one, brought from another wavevector.", "The remaining notes are on the crystal's structure and ground state.", "The magnetic order is undecided, since the states that were compared may fill their orbitals differently.", "Without a U, the gap in r²SCAN of a compound with moments on an open d shell can be several times too narrow."], "on_the_method": {"known_error": "We have no test on magnets or on bands as narrow as its holes', whose masses depend strongly on the functional, and whose real carriers often hop as small polarons."}}, "run_times": {"this_property": ["r²SCAN single point with band energies, 7 runs (10 atoms, 200 k-points, spin-polarised): from 23 s (bands at 1 k-point) to 76 s (bands at 320 k-points) on 16 vCPUs (Intel Xeon), summing to 6.5 min.", "BoltzTraP2, band interpolation and Boltzmann transport (10 atoms, 8 bands, 689 irreducible k-points): 38 s on 4 vCPUs (AMD EPYC).", "Together these used 1.8 vCPU-hours."]}}